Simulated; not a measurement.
{"formula": "Y4Pd", "space_group": "I-42d", "property": "a calculation that gave no result", "of": {"calculation": "magnetocrystalline anisotropy", "settings": {"functional": "r2SCAN", "self-consistent": false}}, "method": {"name": "magnetocrystalline anisotropy, for the crystal as relaxed in r²SCAN", "program": "dft"}, "caution": "The crystal's structure or ground state is in some doubt; see the notes after the results.", "structure": {"cell": {"a": 8.78, "c": 7.907}, "sites": [["Y", "16e", 0.0345, 0.2015, 0.3439], ["Pd", "4a", 0, 0, 0]], "relaxed_in": "r²SCAN", "starting_structure": "a calculated one from the Alexandria database"}, "ground_state": {"method": "r²SCAN", "program": "dft", "energy_above_hull_meV_per_atom": 95, "magnetic_order": "ferromagnetic", "kind_of_order_is_decided_in_this_method": false}, "notes_on_the_results": {"notes": ["The anisotropy is not settled, since the spins' response to spin–orbit coupling could not be solved.", "The remaining notes are on the crystal's structure and ground state.", "DFT often gives a metal weak moments that the real one lacks, so this one's may not be real."]}, "run_times": {"this_calculation": ["r²SCAN single point with force-theorem magnetic anisotropy, stopped by an error (10 atoms, 5×5×5 k-mesh, spin-polarised): 1.8 min on 16 vCPUs (Intel Xeon)."]}}